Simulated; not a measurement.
{"formula": "C14H12Ag2N2O4", "space_group": "C2/c", "property": "band gap", "method": {"name": "HSE06, without phonons or spin–orbit coupling, but for the values that name the coupling", "program": "dft", "known_error": "In our tests on 80 compounds of Cu or Ag, HSE06 missed the measured gap by 0.35 eV on average, and was usually too narrow."}, "notes": ["Coordinates of k are in the reciprocal axes of the conventional cell."], "structure": {"cell": {"a": 8.989, "b": 21.737, "c": 7.011, "beta": 105.81}, "sites": [["Ag", "8f", 0.1764, 0.2266, 0.3059], ["C", "8f", 0.0291, 0.1621, 0.8544], ["C", "8f", 0.0295, 0.2676, 0.8519], ["C", "8f", 0.06, 0.103, 0.9645], ["C", "8f", 0.0731, 0.4629, 0.8166], ["C", "8f", 0.0739, 0.4259, 0.3169], ["C", "8f", 0.1455, 0.4818, 0.3832], ["C", "8f", 0.1579, 0.367, 0.3852], ["O", "8f", 0.1594, 0.3275, 0.2538], ["O", "8f", 0.2235, 0.3619, 0.5681], ["N", "8f", 0.0581, 0.2148, 0.9549], ["H", "8f", 0.0463, 0.0762, 0.5586], ["H", "8f", 0.0543, 0.3098, 0.9363], ["H", "8f", 0.109, 0.1108, 0.1228], ["H", "8f", 0.1294, 0.4196, 0.867], ["H", "8f", 0.1406, 0.0753, 0.9084], ["H", "8f", 0.2583, 0.481, 0.49]], "relaxed_in": "r²SCAN+rVV10", "starting_structure": "a measured one from the Crystallography Open Database"}, "values": {"band_gap_eV": 3.25, "gap_type": "indirect, but nearly direct", "valence_top_at": "zone-boundary point k = (0, 1, 0)", "conduction_bottom_at": "zone-boundary point k = (0.5, 0.5, −0.5)", "least_direct_gap_eV": 3.27, "least_direct_gap_at": "zone-boundary point k = (0.5, 0.5, −0.5)", "band_gap_with_spin_orbit_eV": 3.24}, "ground_state": {"method": "r²SCAN+rVV10", "program": "dft", "energy_above_hull_meV_per_atom": 231, "band_gap_eV": 2.11, "magnetic_order": "none"}, "notes_on_the_results": {"notes": ["The gap with spin–orbit coupling is HSE06's, less the 0.01 eV that the coupling takes from the gap in r²SCAN on this structure.", "The remaining notes are on the crystal's structure and ground state.", "Its volume ends 5% smaller than in the measured structure from which it began. The calculation leaves out thermal and zero-point expansion."]}, "run_times": {"this_property": ["HSE06 single point with band energies (68 atoms, 20 k-points, bands at 5 k-points): 44 s on 32 vCPUs (AMD EPYC).", "r²SCAN single point, 2 runs (68 atoms): 10 s (20 k-points) and 22 s (60 k-points) on 16 vCPUs (AMD EPYC).", "r²SCAN single point with band energies, 3 runs (68 atoms, 20 k-points): from 14 s (bands at 15 k-points) to 30 s (bands at 59 k-points) on 16 vCPUs (AMD EPYC), summing to 66 s.", "r²SCAN+SOC single point with band energies (68 atoms, 20 k-points, with a search for the band edges over many further k-points): 44 s on 16 vCPUs (AMD EPYC).", "Together these used 61 vCPU-minutes.", "Of these, the runs added for a study of the band edges with spin–orbit coupling (methods run: r²SCAN, r²SCAN+SOC) used 38 vCPU-minutes.", "A calculation may also rest on runs that weren't added for it."]}}